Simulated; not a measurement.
{"formula": "LaTaO4", "space_group": "Cmc2_1", "property": "point defect", "of": {"defect": "interstitial Ta"}, "method": {"name": "HSE06 supercell at one k-point, with the atoms relaxed from where r²SCAN left them after a search in PBEsol, and corrected for its size, with r²SCAN's changes of energy in a larger supercell of 120 atoms", "program": "VASP 6.6.1, with our DFT code for the band gap and the permittivities, our DFT code for the search for higher spins, and pydefect 0.10.1 for the correction", "known_error": "This sort of defect wasn't checked systematically, but donors' levels deeper than 0.1 eV were 0.3 eV from measured ones on average, and anion vacancies' 0.5 eV; those tests had no larger supercell and no relaxation in the hybrid."}, "notes": ["Charges from +5 to +1 were calculated, in a supercell of 60 atoms whose images lie 9.5 Å apart. There, at one mean-value k-point, away from Γ, VASP relaxed 36 defect structures with PBEsol, and then, with r²SCAN, the best at each charge that the defect held. A relaxation stops, often at its first step in the second functional, once it is predicted to gain under 4 meV more in the first or 8 meV in the second, and that gain is counted. One that runs out of steps may have up to 50 meV left. The size correction (after Kumagai and Oba) uses a static permittivity of 27 to 67 by axis.", "In such a compound of Ta, HSE06's gap may be too wide as well as too narrow, and the levels' depths err with it.", "The remaining notes are on the crystal's structure and ground state.", "In a wide-gap oxide of Ti, V, Nb, Ta, Mo or W, the gap in r²SCAN is typically 0 to 15% below the measured edge of absorption, by our tests."], "caution": "Some of these results are doubtful; see the notes after them.", "values": {"host_band_gap_eV": 4.96, "stable_charges": null, "transition_levels": [{"charges": "+5/+4", "above_valence_band_eV": 4.21, "below_conduction_band_eV": 0.76}, {"charges": "+4/+2", "above_valence_band_eV": 4.32, "below_conduction_band_eV": 0.64}, {"charges": "+2/+1", "above_valence_band_eV": 4.39, "below_conduction_band_eV": 0.57}, {"charges": "+1/0", "above_valence_band_eV": null, "below_conduction_band_eV": null}]}, "structure": {"cell": {"a": 3.952, "b": 14.707, "c": 5.649}, "sites": [["La", "4a", 0, 0.1712, 0], ["Ta", "4a", 0, 0.4148, 0.0473], ["O", "4a", 0, 0.0865, 0.5801], ["O", "4a", 0, 0.301, 0.2536], ["O", "4a", 0, 0.3367, 0.7804], ["O", "4a", 0, 0.4692, 0.3901]], "relaxed_in": "r²SCAN", "starting_structure": "a measured one from the Crystallography Open Database"}, "ground_state": {"method": "r²SCAN", "program": "our DFT code", "energy_above_hull_meV_per_atom": 0, "magnetic_order": "none"}, "notes_on_the_results": {"notes": ["The perfect crystal gains by a distortion that a defect or a carrier set off in another calculation, so it is probably unstable at 0 K, and these numbers are for the undistorted form.", "VASP then relaxed the perfect cell and six of the defect's structures in HSE06, on the same lattice. The perfect cell's atoms moved by up to 0.02 Å, which gained 0.05 eV, and the defect's structures were given the same moves beforehand. The valence-band top is the perfect cell's highest level, moved by r²SCAN's step from its k-point to the true top. The gap of 4.96 eV is HSE06's by our DFT code on r²SCAN's structure, plus the 0.05 eV by which relaxing widened it at the cell's k-point. These values leave out spin–orbit coupling, which narrows the ground state's gap by 0.05 eV.", "The study in r²SCAN has these doubts. At a charge of +4 the electron is loosely trapped. In our tests such ones came out up to 1.1 eV deeper than in HSE06, so that charge's energy and levels aren't settled. Whether a charge more negative than +4 is stable isn't known, since that turns on an energy that this method can't give. The hybrid started only from its structures, so a level beside a charge of 0 isn't settled here either.", "With r²SCAN, VASP also relaxed the states that are stable or nearly so in a larger supercell, of 120 atoms whose images lie 12.3 Å apart, and corrected them likewise. That changed their energies by −0.47 eV at +5, −0.26 eV at +4, −0.02 eV at +2 and +0.03 eV at +1. HSE06 wasn't run in that cell, and its energies at those charges are given the same changes. A still larger cell might move a level by up to as much again, either way.", "As the Fermi level rises through the gap, the defect's charge seems to go from +5 to +4, then +2, then +1, then 0. (+5/+4) lies 4.21 eV above the valence-band top and 0.76 eV below the conduction-band bottom. (+4/+2) lies 4.32 eV above the valence-band top and 0.64 eV below the conduction-band bottom. It takes more than one electron at once (negative U), and there the charge +3 lies 0.36 eV higher. (+2/+1) lies 4.39 eV above the valence-band top and 0.57 eV below the conduction-band bottom. (+1/0) isn't settled: at a charge of 0, its electron might trap itself in so polar a crystal, and no distortion that would trap it was calculated. It isn't known whether the defect can turn negative.", "Counting from the valence-band top, the study from r²SCAN's energies, in HSE06's gap of 4.91 eV on r²SCAN's structure, has (+5/+4) at 4.00 eV; (+4/+1) unsettled at 4.32 eV; (+1/0) not settled. That study's energy at a charge of +4 isn't plain r²SCAN's, whose self-interaction tends to spread a carrier. The trapped electron's energy is taken from its orbital, as calculated in the same structure without that carrier. Not all of that study's levels are settled. That study's figures are by VASP.", "At a charge of +2, with one unpaired electron and 63% of the atoms' spin on one Ta, it has 7 O at 2.12 to 2.24 Å, and 2 La atoms have moved 0.7 to 0.8 Å away from it. At a charge of +4, with one unpaired electron and 55% of the atoms' spin on one Ta, it has 7 O at 1.98 to 2.20 Å, and 2 La atoms have moved 0.8 to 1.0 Å away from it. At a charge of +1, it has 7 O at 2.17 to 2.32 Å and 1 Ta at 2.64 Å. At a charge of +5, it has 7 O at 1.92 to 2.17 Å, and one La atom has moved 1.1 Å away from it.", "Where a closed shell's last filled and first empty orbitals lay close in energy and were at least partly localised, our DFT code relaxed it in r²SCAN both without spin and as a triplet, in the first supercell. For the charge of +3, where they lay 0.33 eV apart, the triplet was then relaxed in VASP too, and there it puts an electron into the conduction band, and so isn't counted as a state of the defect; its total energy is 0.10 eV higher than the closed shell's. With the true, wider gap the defect might hold such a triplet, so the spin at +3 is unsure in r²SCAN. For the charge of +1, where they lay 0.54 eV apart, the triplet lies 0.44 eV higher than the closed shell once the spread carriers have moved with the band edges (0.09 eV higher before). So the spin at +1 is unsure in r²SCAN. Our DFT code then ran HSE06 on both spins, each held at its own structure in r²SCAN. In HSE06 the triplet at +3 puts a carrier into a band. At the closed shell's structure instead, the triplet puts a carrier into a band. In HSE06 the triplet at +1 is 0.28 eV higher than the closed shell. At the closed shell's structure instead, the triplet lies 0.70 eV higher than the closed shell. The spins' order may differ in the larger supercell, where they weren't compared. No state with opposed spins and no net moment was sought.", "The defect's own relaxation in HSE06 gained 0.03 eV at +5, 0.03 eV at +4, 0.06 eV at +3, 0.04 eV at +2 and 0.03 eV at +1. With self-interaction taken out, the study in r²SCAN traps an electron 0.91 eV from the conduction-band bottom, at a charge of +4. Methods can differ by half an eV or more on such a carrier, even on one structure.", "The following capture's numbers are only for information, and aren't settled, since one of its two states isn't counted as stable. At a charge of +2 the defect can capture a hole from the valence-band top, which frees 3.96 eV. The atoms then move, and give 0.74 eV to phonons, so the emission peaks at 3.23 eV. Of that relaxation, 0.33 eV is the correction for the cell's size, mostly for the ions' polarisation beyond it. The motion and its forces are only those within the cell. By the forces that set off that motion, the phonons' mean energy is 66 meV, and so the Huang–Rhys factor is 11. That makes the band 0.52 eV wide at half its height in the cold, and 0.56 eV at 300 K. The two states' parabolas cross 3.5 eV up, which is the classical barrier to capture without light. Any error in HSE06's gap passes into these energies. This capture is at the level (+3/+2), 3.96 eV above the valence-band top and 1.00 eV below the conduction-band bottom. That isn't among the levels above, since the state at a charge of +3 misses being stable by 0.36 eV where it comes nearest. In that state, it has 7 O at 2.00 to 2.18 Å, and 2 La atoms have moved 0.8 to 0.9 Å away from it.", "At a charge of +5, +3 and +1 at least one starting structure didn't settle, or rearranged the whole cell, and is left out. Where Ta has a partly filled d or f shell, its levels are less sure, since its starting structures and spins are r²SCAN's, and a hybrid too can misplace such a shell. At a charge of +5 the correction for the cell's size is 1.8 eV. It takes the charge as a point, and hasn't been tested here at so high a charge, so what rests on that state is less sure than usual.", "Each charge's spin was chosen in PBEsol, unless a triplet was run as above, and at a k-point that splits degenerate levels, so a higher one may be the true one. Only its likeliest places were calculated, so a lower one may have been missed. Only the nearest neighbours are listed, so longer bonds may be left out.", "Another form of this crystal is 5 meV per atom lower, so this one may be unstable to a distortion that this supercell can't hold."]}, "run_times": {"this_property": ["Our DFT code, HSE06 single point with band energies (12 atoms, 36 k-points, bands at 6 k-points): 65 s on 16 vCPUs (AMD EPYC).", "Our DFT code, r²SCAN single point with band energies (12 atoms, 135 k-points, bands at 4 k-points): 10 s on 4 vCPUs (AMD EPYC).", "Our DFT code, r²SCAN DFPT Γ-point phonons, permittivity and Born charges with their ground state (12 atoms, 48 k-points, further k-points of its own for the field's response): 23 s on 16 vCPUs (AMD EPYC).", "pydefect, finite-size charge corrections, 64 runs: 2 to 5 s each on 4 vCPUs, summing to 3.1 min.", "Our DFT code, r²SCAN relaxation of a supercell's atoms, to compare its spins, 4 runs (61 atoms, 1 k-point): from 2.0 min (2 steps) to 13 min (spin-polarised, 7 steps) on 4 vCPUs (Intel Xeon), summing to 26 min.", "Our DFT code, HSE06 single point of a supercell, to compare its spins, 6 runs (61 atoms, 1 k-point): from 80 s to 11 min (spin-polarised) on 4 vCPUs (Intel Xeon), summing to 44 min.", "Its runs, timed or not, include those on the perfect crystal, and the semilocal search for the defect's structures."]}}